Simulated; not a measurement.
{"formula": "Zn2TiWO6", "space_group": "R3", "property": "phonon spectrum", "method": {"name": "harmonic phonons by finite displacements in r²SCAN+U", "program": "Our DFT code for the forces and phonopy 4.13 for the interpolation, with our own scripts for the force constants and sums", "known_error": "In our tests of r²SCAN, 11 of 136 crystals with a measured structure had an imaginary mode, and in 7 crystals whose lowest mode was at 20i to 73i cm⁻¹, VASP's lay within 9 cm⁻¹ of it."}, "notes": ["The force constants are from frozen waves at 4 distinct wavevectors, on a superlattice that is at least 10 Å across.", "The LO–TO splitting is from Born charges and ε∞ found by perturbation theory in our DFT code with PBEsol+U, on the crystal as relaxed in PBEsol+U, with a U of 6.2 eV on W, so the longitudinal modes and the highest frequency are less sure than the rest.", "The optical frequencies at Γ are without the shift of the longitudinal modes.", "The zone's boundary is listed only where a wave doubles the cell.", "The dispersion's lines are in the reciprocal axes of the conventional cell, and run from Γ up to the wave that doubles the primitive cell. A point with * is interpolated, which is least sure for the lowest branches, and can make a real mode imaginary. At ζ = 0 the longitudinal modes have their shift for that direction.", "A negative frequency is an imaginary one.", "Wavevectors q are in the reciprocal axes of the conventional cell.", "The values leave out spin–orbit coupling.", "The remaining notes are on the crystal's structure and ground state.", "The gap in r²SCAN+U may be too narrow, but a U on Mo or W can also open a gap in a crystal that is really a metal.", "The magnetic orders were compared without spin–orbit coupling, which is strong on W, and can change which is lowest.", "r²SCAN+U can choose the wrong magnetic order, or give one to a crystal that really has none."], "caution": "Some of these results are doubtful; see the notes after them.", "values": {"has_imaginary_modes": true, "most_imaginary_frequency_cm-1": -179, "most_imaginary_at": "q = (1/2, 0, 1/2)", "highest_frequency_cm-1": 736, "optical_frequencies_at_gamma_cm-1": [72, 87, 109, 109, 179, 179, 194, 194, 236, 259, 259, 292, 292, 331, 331, 331, 394, 413, 413, 474, 495, 495, 501, 534, 562, 562, 733], "highest_longitudinal_frequency_at_gamma_cm-1": 736, "frequencies_at_zone_boundary_cm-1": {"q = (1/2, 0, 1/2)": [-179, -104, 67, 81, 104, 112, 114, 148, 173, 197, 206, 217, 237, 247, 270, 277, 336, 346, 369, 393, 423, 450, 477, 487, 500, 534, 552, 588, 710, 722], "q = (0, 0, 3/2)": [-173, -173, 78, 96, 96, 102, 139, 139, 175, 198, 198, 242, 242, 248, 248, 262, 346, 346, 358, 388, 457, 457, 501, 501, 505, 534, 554, 554, 707, 734], "q = (0, 1/2, 1)": [39, 72, 100, 108, 122, 131, 141, 158, 173, 209, 221, 239, 247, 273, 285, 299, 334, 348, 378, 391, 448, 455, 472, 486, 493, 521, 554, 577, 687, 716]}, "dispersion_cm-1": {"(ζ, 0, 0)": {"ζ = 0": [0, 0, 0, 72, 87, 109, 137, 179, 181, 194, 216, 236, 259, 261, 292, 318, 331, 331, 344, 394, 413, 474, 486, 495, 501, 534, 545, 562, 701, 733], "ζ = 3/4*": [-141, 55, 77, 88, 96, 113, 145, 161, 179, 191, 212, 233, 243, 256, 271, 298, 321, 343, 367, 400, 422, 454, 473, 485, 508, 530, 547, 574, 709, 725], "ζ = 1*": [-150, -110, 75, 87, 93, 108, 142, 142, 144, 204, 204, 224, 234, 250, 265, 276, 347, 348, 360, 393, 441, 456, 496, 499, 502, 534, 551, 561, 707, 734], "ζ = 3/2": [39, 72, 100, 108, 122, 131, 141, 158, 173, 209, 221, 239, 247, 273, 285, 299, 334, 348, 378, 391, 448, 455, 472, 486, 493, 521, 554, 577, 687, 716]}, "(ζ, ζ, 0)": {"ζ = 0": [0, 0, 0, 72, 87, 109, 137, 179, 181, 194, 216, 236, 259, 261, 292, 318, 331, 331, 344, 394, 413, 474, 486, 495, 501, 534, 545, 562, 701, 733], "ζ = 1/4*": [-137, 54, 70, 85, 104, 118, 131, 155, 184, 197, 210, 219, 246, 261, 273, 294, 328, 344, 372, 393, 410, 434, 472, 489, 503, 531, 556, 585, 707, 721], "ζ = 1/3*": [-94, 63, 73, 95, 110, 120, 138, 143, 177, 200, 216, 223, 254, 270, 280, 305, 318, 338, 382, 404, 410, 436, 468, 491, 495, 530, 553, 584, 707, 715], "ζ = 1/2": [39, 72, 100, 108, 122, 131, 141, 158, 173, 209, 221, 239, 247, 273, 285, 299, 334, 348, 378, 391, 448, 455, 472, 486, 493, 521, 554, 577, 687, 716]}, "(0, 0, ζ)": {"ζ = 0": [0, 0, 0, 72, 109, 109, 123, 179, 179, 194, 194, 259, 259, 292, 292, 295, 331, 331, 385, 403, 413, 413, 475, 495, 495, 534, 562, 562, 708, 736], "ζ = 3/4*": [-109, -54, 72, 82, 107, 107, 121, 144, 152, 197, 212, 228, 232, 252, 271, 285, 348, 348, 366, 398, 430, 449, 492, 495, 500, 534, 553, 564, 707, 735], "ζ = 11/8*": [-175, -165, 78, 95, 96, 102, 139, 140, 172, 197, 200, 238, 242, 248, 252, 264, 346, 346, 358, 388, 454, 458, 499, 502, 505, 534, 553, 556, 707, 734], "ζ = 3/2": [-173, -173, 78, 96, 96, 102, 139, 139, 175, 198, 198, 242, 242, 248, 248, 262, 346, 346, 358, 388, 457, 457, 501, 501, 505, 534, 554, 554, 707, 734]}}, "density_of_states": {"bin_width_cm-1": 40, "percent_of_modes": [1, 5, 9, 7, 7, 8, 9, 4, 6, 6, 4, 6, 7, 7, 3, 0, 0, 5, 2], "percent_imaginary": 3.2}, "mean_frequency_cm-1": null, "zero_point_energy_meV_per_atom": null, "vibrational_entropy_J_per_K_mol_atoms": null, "isochoric_heat_capacity_J_per_K_mol_atoms": null}, "structure": {"cell": {"a": 5.163, "c": 13.886}, "sites": [["Zn", "3a", 0, 0, 0], ["Zn", "3a", 0, 0, 0.4885], ["Ti", "3a", 0, 0, 0.2184], ["W", "3a", 0, 0, 0.715], ["O", "9b", -0.0036, 0.6303, 0.9573], ["O", "9b", 0.0438, 0.3509, 0.793]], "relaxed_in": "r²SCAN+U (U = 1.4 eV on Ti and 3 eV on W)", "starting_structure": "a calculated one from the Alexandria database"}, "ground_state": {"method": "r²SCAN+U", "program": "our DFT code", "energy_above_hull_meV_per_atom": 81, "magnetic_order": "antiferromagnetic"}, "notes_on_the_results": {"notes": ["There are imaginary modes at 2 of the 4 wavevectors that were calculated. The lowest calculated mode is 179i cm⁻¹ at q = (1/2, 0, 1/2). It has 71% of its kinetic energy on O and 26% on Ti. O moves furthest. So the crystal would distort at 0 K, unless zero-point motion prevents it. Heat can make such a structure stable, which harmonic phonons can't show.", "The sums over the modes don't count as values, since they need every mode to be real. With every imaginary mode, which is 3.2% of all, taken as a real one of the same size, the sums over the zone give a mean frequency of 319 cm⁻¹, a zero-point energy of 59.3 meV per atom, and at 298 K an entropy of 22.6 and a heat capacity of 19.9 J/(K·mol of atoms). The lowest gap in the spectrum runs from 588 to 687 cm⁻¹.", "The forces are those of its calculated antiferromagnetic order at 0 K.", "The remaining notes are on the crystal's structure and ground state.", "The lowest calculated mixture of competing phases rests on the fitted energy of W, with which that metal's compounds are usually off by 0.1 eV for each of its atoms, and seldom by over 0.3. Alloys and other metal-rich compounds of W are left out in r²SCAN+U, and one of them might lower the mixture."]}, "run_times": {"this_property": ["Our DFT code, r²SCAN+U single point, 93 runs (spin-polarised): from 19 s (20 atoms, 108 k-points) to 2.2 min (40 atoms, 54 k-points) on 16 vCPUs, summing to 98 min.", "Our DFT code, PBEsol+U single point, 4 runs (20 atoms, spin-polarised): from 11 s (32 k-points, light settings) to 27 s (49 k-points) on 4 vCPUs (Intel Xeon), summing to 76 s.", "Our DFT code, PBEsol+U single point (20 atoms, 196 k-points, spin-polarised): 17 s on 16 vCPUs (Intel Xeon).", "Our DFT code, PBEsol+U search for the lowest filling of the orbitals, 2 runs (20 atoms, 16 k-points, spin-polarised, light settings): 7 to 79 s each on 4 vCPUs (Intel Xeon).", "Our DFT code, PBEsol+U relaxation (20 atoms, 49 k-points, spin-polarised, 6 steps): 12 s on 16 vCPUs (Intel Xeon).", "Our DFT code, PBEsol+U single point with band energies, 2 runs (20 atoms, 196 k-points, spin-polarised): 30 s (bands at 14 k-points) and 39 s (bands at 48 k-points) on 16 vCPUs (Intel Xeon).", "Our DFT code, PBEsol+U DFPT permittivity and Born charges with their ground state (20 atoms, 81 k-points, 200-point k-mesh for the field's response in a reduced basis, spin-polarised): 4.5 min on 16 vCPUs (Intel Xeon).", "phonopy, phonon spectrum and thermal properties from given force constants (10 atoms): 5 s on 4 vCPUs (Intel Xeon).", "phonopy, phonon density of states from given force constants (10 atoms): 3 s on 4 vCPUs (Intel Xeon).", "phonopy, phonon dispersion from given force constants (10 atoms): 1 s on 4 vCPUs (Intel Xeon).", "Together these used 28 vCPU-hours."]}}